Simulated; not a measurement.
{"step": "Sc(CH3NC(CH3)NCH2)Cp2* → ScCp2* + CH3NC(CH3)NCH2*", "abbreviations": {"Cp": "cyclopentadienyl, C5H5"}, "face": "Al₃Sc(111)", "about": "Part of a network of reactions for the thermal atomic layer deposition of Al3Sc on itself. The slab was cut from the crystal at rev-vdW-DF2's lattice (a = 4.094 Å), and is 7.3 Å thick, with its lowest 50% of atoms held and Al and Sc outermost. In rev-vdW-DF2 it had the lowest surface energy of 9 endings of 5 low-index faces that aren't polar, each in its smallest cell, at chemical potentials midway between those of the film's equilibria with its two neighbouring solids. In rev-vdW-DF2's tests of this slab with Cl, CO and an adatom, a finer k-mesh than the energies' moved an energy of adsorption by up to 0.03 eV (2.3%), a wider cell (where the site was the same) by 0.04 eV (2.8%), and more held layers by 0.11 eV (7.6%), where the percentages are of those energies' mean size.", "method": "Plane-wave PAW DFT in our DFT code. rev-vdW-DF2 made the structures and vibrations, from starts that learned potentials proposed, and r²SCAN+rVV10, optB88-vdW and RPBE are single points on those structures. optB88-vdW is close kin to rev-vdW-DF2, so their agreement shows little, and RPBE has no dispersion, so it binds large fragments too weakly. A star marks what is adsorbed. Each fragment is alone in its cell on a clean face, where a film that grows is crowded and rough. Energies are electronic, with no zero-point energy unless they say so. The slab is Al84Sc28, with its lowest 56 atoms held, in a cell of 2.03 nm² by 27.5 Å, with a dipole correction. Its k-mesh is 2×2 shifted for structures and 2×2 shifted for energies, which are extrapolated from a Gaussian smearing of 0.2 eV. Each energy had a search for lower electronic states. rev-vdW-DF2's also tested for a magnet, and the other methods have spin only where it found one. Wavenumbers are with the slab held still, so by the reduced mass the stretch of a bond to one of its atoms is too low, by up to about half where that atom is much the lighter. Reactants and products are each at their lowest found, and apart, from runs that aren't among those timed here. Atoms count as bonded within 1.22 times the sum of their covalent radii plus 0.1 Å, and hollows of different stacking aren't told apart.", "search": "The learned potential PET-MAD began 32 scans, and refined the lowest, which it also tried at 24 other places. Another learned potential climbed from 32 copies of the lowest tops. A second search began from a low pose of Sc(CH3NC(CH3)NCH2)Cp2* that DFT had relaxed, and DFT also tried pulling that apart. DFT tried 2 of the lowest paths, and a lower one may exist. Moves between sites and conformers are taken to be faster than the step. One calculator jumped between all these structures, which is the likely cause of any warning on its trajectory's energy.", "known_errors": ["Against 15 barriers of small molecules on Ru, Rh, Ir and NiAl, derived from measurements (three are those of functionals that match molecular beams, one of them RPBE), the mean absolute error was 0.41 eV (46% of the mean size) in rev-vdW-DF2, 0.50 (55%) in r²SCAN+rVV10, 0.35 (39%) in optB88-vdW and 0.16 (18%) in RPBE. On average rev-vdW-DF2 put the 7 from the gas 0.56 eV (77%) too low, the 5 splittings on the surface 0.29 eV (31%) too low and the 3 recombinations 0.28 eV (22%) too high. In rev-vdW-DF2, 29 differences between them of over 0.2 eV (0.87 on average) were 58% off, and 86% had the right sign. So rev-vdW-DF2 missed our pass mark (0.2 eV and 25%, with differences under 50% off and 85% right in sign). RPBE met it. Trends between faces are barely tested. No measured case had a halogen, a precursor or a large ligand, or was on Mo or a silicide.", "In all 26 whole reactions that were checked against tabulated enthalpies (of metal halides, carbonyls and RuO₄), all four methods put the way from the gaseous precursor to the film too far uphill, by a mean 1.6 to 1.9 eV a molecule (47% to 57% of the mean size). Their spread doesn't show this error, and how it's shared among the steps is unknown.", "A random 162 steps were searched again on PET-MAD alone, about three times as hard and from another seed. In rev-vdW-DF2 its top was over 0.1 eV lower (about 14% of a typical barrier) in 24, and that much higher in 11. Only 10 of the lower ones were converged saddles that lead to the products, and those were at most 0.5 eV lower.", "As a test of the program alone, VASP made r²SCAN+rVV10 single points on the same structures for 1099 steps of smaller fragments without spin. Its barriers differed from our DFT code's by a mean 0.004 eV (0.6% of their mean size), and by at most 0.03."], "outcome": "The top is a saddle that was converged on DFT's forces, with a negative curvature along its mode. DFT relaxations from its two sides gave the structures before and after it. Those could stop at 0.05 eV/Å, so either may be a shelf and no true minimum.", "top_above_the_reactants_eV": {"optB88-vdW": 0.5, "RPBE": 1.15}, "reaction_energy_eV": {"rev-vdW-DF2": -0.46, "r²SCAN+rVV10": -0.48, "optB88-vdW": -0.31, "RPBE": 0.15, "range": "0.63 eV, 180% of their mean size (0.17 eV without RPBE)", "signs": "differ, but only by RPBE's"}, "rates": {"about": "By transition-state theory, at kT/h over the highest in free energy of the top and the two sides, with no tunnelling, diffusion or count of equivalent paths. Where two fragments meet, a constant is per site, and is to be multiplied by both coverages. The adsorbate's atoms vibrate harmonically on a rigid slab, with imaginary modes and those under 50 cm⁻¹ raised to that, which understates the entropy of what is loosely bound.", "°C": [200, 300, 400], "forward": {"rev-vdW-DF2_zero_point_change_to_the_top_eV": 0.0, "rev-vdW-DF2_prefactor_over_the_top_at_300_°C_per_s": "1.4e+11", "log10_rate_constant_per_s": {"rev-vdW-DF2": [6.4, 7.2, 7.8], "r²SCAN+rVV10": [6.4, 7.2, 7.8], "optB88-vdW": [5.8, 6.7, 7.4], "RPBE": [-1.2, 1.0, 2.5], "range": [7.6, 6.2, 5.3], "range_without_RPBE": [0.6, 0.5, 0.4]}}, "backward": {"rev-vdW-DF2_zero_point_change_to_the_top_eV": 0.05, "rev-vdW-DF2_prefactor_over_the_top_at_300_°C_per_s": "2.5e+11", "log10_rate_constant_per_s": {"rev-vdW-DF2": [1.2, 3.0, 4.2], "r²SCAN+rVV10": [1.1, 2.9, 4.1], "optB88-vdW": [2.3, 3.8, 4.9], "RPBE": [0.2, 2.1, 3.5], "range": [2.1, 1.7, 1.4], "range_without_RPBE": [1.2, 0.9, 0.8]}}}, "in_rev-vdW-DF2": {"apart": {"Sc(CH3NC(CH3)NCH2)Cp2*": "C to 1 Al and 1 Sc; N to 1 Sc", "ScCp2*": "Sc to 3 Al and 1 Sc; C to 1 Sc (×5)", "CH3NC(CH3)NCH2*": "C to 1 Al and 1 Sc; N to 1 Al and 1 Sc; N to 1 Al"}, "along_the_path": {"before": {"eV_against_the_top_on_the_structures_mesh": -0.02, "parting_Sc1–N11_Å": 2.57, "bonded": "Sc to 2 Al and 1 Sc; C to 1 Al and 1 Sc; N to 1 Al and 1 Sc; N to 1 Al; C to 1 Sc; H to 1 Sc"}, "top": {"eV_against_the_top_on_the_structures_mesh": 0.0, "parting_Sc1–N11_Å": 3.06, "bonded": "Sc to 1 Al and 1 Sc; C to 1 Al and 1 Sc; N to 1 Al and 1 Sc; N to 1 Al; C to 1 Sc; H to 1 Sc"}, "after": {"eV_against_the_top_on_the_structures_mesh": -0.27, "parting_Sc1–N11_Å": 4.53, "bonded": "Sc to 2 Al and 1 Sc; C to 1 Al; N to 1 Al and 1 Sc (×2); C to 1 Sc; H to 1 Sc"}}, "at_the_top": {"bonds_to_the_slab_Å": {"Sc1–Al(s)": [3.18], "Sc1–Sc(s)": [3.62], "C2–Al(s)": [2.1], "C2–Sc(s)": [2.74], "N5–Al(s)": [2.09], "N5–Sc(s)": [2.29], "N11–Al(s)": [2.04], "C22–Sc(s)": [2.81], "H23–Sc(s)": [2.22]}, "own_bonds_Å": {"C2–N5": 1.47, "N5–C6": 1.35, "C6–C7": 1.5, "C6–N11": 1.35, "N11–C12": 1.48, "Sc1–C16": 2.5, "Sc1–C18": 2.49, "C16–C18": 1.43, "Sc1–C20": 2.51, "C18–C20": 1.41, "Sc1–C22": 2.47, "C20–C22": 1.42, "Sc1–C24": 2.5, "C16–C24": 1.41, "C22–C24": 1.43, "Sc1–C26": 2.51, "Sc1–C28": 2.5, "C26–C28": 1.42, "Sc1–C30": 2.51, "C28–C30": 1.41, "Sc1–C32": 2.49, "C30–C32": 1.42, "Sc1–C34": 2.51, "C26–C34": 1.42, "C32–C34": 1.42}, "bader_charge_e": -1.4, "bader_charges_e": {"Sc1": 1.59, "C2": -0.33, "N5": -1.4, "C6": 0.93, "C7": 0.01, "N11": -1.35, "C12": 0.3, "C16": -0.12, "C18": -0.15, "C20": -0.14, "C22": -0.27, "C24": -0.15, "C26": -0.16, "C28": -0.17, "C30": -0.12, "C32": -0.15, "C34": -0.17}, "work_function_eV": {"clean": 4.43, "with_it": 3.44}, "d_band_centre_of_the_bonded_atoms_when_clean_eV": 1.96, "largest_move_of_a_slab_atom_Å": 0.35, "wavenumbers_cm-1": "45i 40 60 66 69 79 87 98 112 138 157 168 184 196 219 223 230 239 245 255 285 311 315 350 361 401 447 518 543 553 592 596 597 598 644 749 761 775 785 792 801 818 825 828 835 845 858 882 888 927 935 972 993 1004 1010 1011 1013 1034 1055 1056 1058 1059 1084 1108 1120 1127 1129 1155 1221 1250 1336 1348 1350 1358 1361 1364 1368 1392 1413 1416 1424 1425 1428 1430 1437 1451 1460 2797 2873 2899 2947 2962 2990 2993 3008 3059 3066 3115 3122 3128 3134 3144 3147 3154 3178", "structure_Å": "Sc1 0.00 0.00 3.01; C2 -4.97 -2.25 1.71; H3 -5.78 -1.87 2.34; H4 -4.59 -3.19 2.16; N5 -3.88 -1.28 1.52; C6 -3.70 -0.30 2.43; C7 -4.46 -0.35 3.73; H8 -4.54 -1.39 4.08; H9 -5.48 0.04 3.60; H10 -3.97 0.26 4.50; N11 -2.85 0.71 2.16; C12 -3.08 1.94 2.94; H13 -2.72 1.86 3.98; H14 -2.55 2.76 2.45; H15 -4.15 2.21 2.95; C16 1.64 1.10 4.55; H17 2.17 0.49 5.27; C18 0.38 1.75 4.75; H19 -0.20 1.73 5.66; C20 0.06 2.45 3.57; H21 -0.78 3.11 3.41; C22 1.08 2.19 2.61; H23 1.25 2.81 1.71; C24 2.07 1.38 3.24; H25 3.00 1.04 2.78; C26 -1.22 -2.16 3.40; H27 -2.06 -2.44 2.77; C28 -1.27 -1.43 4.62; H29 -2.17 -1.05 5.10; C30 0.04 -1.34 5.13; H31 0.32 -0.85 6.06; C32 0.92 -1.98 4.22; H33 2.00 -2.07 4.31; C34 0.13 -2.50 3.16; H35 0.52 -3.08 2.32; Sc(s) 0.55 1.75 -0.11; Al(s) -0.09 -1.05 0.01; Sc(s) -5.05 -0.25 -0.16; Al(s) -5.69 -3.09 -0.08; Al(s) -2.69 -1.99 -0.05; Al(s) -2.13 0.92 0.26"}}, "notes": ["Whatever has over nine atoms other than H is in a wider cell than the rest. Each energy is taken against its own cell's clean slab."], "run_times": ["a search for a fragment's poses with the learned potential PET-MAD (147 atoms): 2,184 s on 16 vCPUs (AMD EPYC).", "a search for a step's saddles with the learned potential PET-MAD, 2 runs (147 atoms): 2,437 to 2,945 s each on 16 vCPUs (AMD EPYC).", "rev-vdW-DF2 search for a saddle and its ends in our DFT code, with the learned potential PET-MAD choosing the steps, 4 runs (147 atoms): 651 to 2,492 s each on 16 vCPUs (AMD EPYC, Intel Xeon).", "rev-vdW-DF2 relaxation of a slab in our DFT code (112 atoms): 53 s on 16 vCPUs (AMD EPYC).", "rev-vdW-DF2 single point on a slab in our DFT code, with a search for lower electronic states, 3 runs (112 to 147 atoms): 47 to 405 s each on 16 vCPUs (AMD EPYC).", "r²SCAN+rVV10 single point on a slab in our DFT code, with a search for lower electronic states, 2 runs (112 to 147 atoms): 124 to 153 s each on 16 vCPUs (AMD EPYC).", "optB88-vdW single point on a slab in our DFT code, with a search for lower electronic states, 2 runs (112 to 147 atoms): 37 to 48 s each on 16 vCPUs (AMD EPYC).", "RPBE single point on a slab in our DFT code, with a search for lower electronic states, 2 runs (112 to 147 atoms): 37 to 49 s each on 16 vCPUs (AMD EPYC).", "searches for saddles and their ends with a learned potential, and not DFT (147 atoms): 42 s on one shared H100.", "rev-vdW-DF2 force constants of an adsorbate by finite differences in our DFT code, 6 runs (147 atoms): 816 to 1,221 s each on 16 vCPUs (AMD EPYC)."]}